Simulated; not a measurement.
{"formula": "(NH4)3(HSO4)(SO4)", "space_group": "C2", "property": "band gap", "method": {"name": "HSE06, without phonons or spin–orbit coupling, but for the values that name the coupling", "program": "dft", "known_error": "In our tests on crystals of molecules or rare-gas atoms, HSE06's gap was 2 to 4.6 eV narrower than our G₀W₀'s and 3.8 narrower than one measured band gap, though 0.3 above one edge of absorption."}, "notes": ["Coordinates of k are in the reciprocal axes of the conventional cell."], "caution": "The crystal's structure or ground state is in some doubt; see the notes after the results.", "values": {"band_gap_eV": 6.98, "gap_type": "indirect, but nearly direct", "valence_top_at": "zone-boundary point k = (1, 0, −0.5)", "conduction_bottom_at": "Γ", "least_direct_gap_eV": 7.0, "least_direct_gap_at": "Γ", "band_gap_with_spin_orbit_eV": 6.98}, "structure": {"cell": {"a": 15.013, "b": 5.769, "c": 10.251, "beta": 96.96}, "sites": [["N", "2a", 0, 0, 0], ["N", "2b", 0, 0.4684, 0.5], ["N", "4c", 0.1313, 0.9989, 0.3592], ["N", "4c", 0.1996, 0.5139, 0.8907], ["H", "4c", 0.0256, 0.8957, 0.9333], ["H", "4c", 0.0494, 0.37, 0.5523], ["H", "4c", 0.0296, 0.5672, 0.4348], ["H", "4c", 0.0503, 0.1049, 0.0452], ["H", "4c", 0.0655, 0.966, 0.373], ["H", "4c", 0.1435, 0.916, 0.2734], ["H", "4c", 0.138, 0.1758, 0.3507], ["H", "4c", 0.1795, 0.6841, 0.8825], ["H", "4c", 0.1703, 0.4343, 0.9652], ["H", "4c", 0.1802, 0.4293, 0.8034], ["H", "4c", 0.173, 0.9361, 0.4376], ["H", "4c", 0.2271, 0.4341, 0.3465], ["H", "4c", 0.2324, 0.0056, 0.0888], ["S", "4c", 0.0976, 0.5184, 0.1785], ["S", "4c", 0.1369, 1.0198, 0.6911], ["O", "4c", -0.0001, 0.5309, 0.8357], ["O", "4c", 0.0521, 0.9293, 0.6276], ["O", "4c", 0.139, 0.7319, 0.1333], ["O", "4c", 0.1314, 0.4901, 0.3242], ["O", "4c", 0.1507, 0.9903, 0.8332], ["O", "4c", 0.1308, 0.314, 0.1101], ["O", "4c", 0.153, 0.2598, 0.6513], ["O", "4c", 0.2084, 0.8667, 0.63]], "relaxed_in": "r²SCAN+rVV10", "starting_structure": "a calculated one from the Materials Cloud three-dimensional crystals database, as copied in the data set Massive Atomic Diversity"}, "ground_state": {"method": "r²SCAN+rVV10", "program": "dft", "energy_above_hull_meV_per_atom": 13, "band_gap_eV": 5.68, "magnetic_order": "none"}, "notes_on_the_results": {"notes": ["Spin–orbit coupling doesn't change the gap in r²SCAN on this structure, and so is taken not to change HSE06's.", "The remaining notes are on the crystal's structure and ground state.", "The crystal's relaxation moved far from the starting structure.", "The crystal lies 13 meV per atom above another structure of this formula, in space group P-1."]}, "run_times": {"this_property": ["HSE06 single point with band energies (52 atoms, 15 k-points, bands at 6 k-points): 43 s on 16 vCPUs (AMD EPYC).", "r²SCAN single point, 2 runs (52 atoms): 8 s (24 k-points) and 22 s (108 k-points) on 16 vCPUs (AMD EPYC).", "r²SCAN single point with band energies, 2 runs (52 atoms, 24 k-points): 12 s (bands at 35 k-points) and 29 s (bands at 64 k-points) on 16 vCPUs (AMD EPYC).", "r²SCAN+SOC single point with band energies (52 atoms, 24 k-points, with a search for the band edges over many further k-points): 94 s on 16 vCPUs (AMD EPYC).", "Together these used 55 vCPU-minutes.", "Of these, the runs added for a study of the band edges with spin–orbit coupling (methods run: r²SCAN, r²SCAN+SOC) used 44 vCPU-minutes.", "A calculation may also rest on runs that weren't added for it."]}}